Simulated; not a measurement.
{"formula": "YN", "space_group": "Fm-3m", "property": "point defect", "of": {"defect": "interstitial N"}, "method": {"name": "r²SCAN supercell at one k-point, searched from several starting structures in PBEsol, corrected for its size, and set against HSE06's band edges", "program": "VASP 6.6.1, with our DFT code for the band edges and the permittivity, and pydefect 0.10.1 for the correction", "known_error": "This sort of defect wasn't checked systematically, but donors' levels deeper than 0.1 eV were 0.4 eV from measured ones on average, and anion vacancies' 0.6 eV; formation energies were 0.5 eV off for Schottky and Frenkel pairs, nearly all in halides, and a like calculation of neutral oxygen vacancies was 0.8 eV off."}, "notes": ["N₂ is taken as no richer than at 1000 K and 1 bar, and all else is at 0 K."], "caution": "Some of these results are doubtful; see the notes after them.", "structure": {"cell": {"a": 4.896}, "sites": [["Y", "4a", 0, 0, 0], ["N", "4b", 0.5, 0.5, 0.5]], "relaxed_in": "r²SCAN", "starting_structure": "a measured one from the Crystallography Open Database"}, "values": {"host_band_gap_eV": 1.1, "stable_charges": null, "transition_levels": [{"charges": "+1/0", "above_valence_band_eV": 0.64, "below_conduction_band_eV": 0.45}, {"charges": "0/-1", "above_valence_band_eV": 0.87, "below_conduction_band_eV": 0.23}], "formation_energy_with_fermi_level_at_valence_band_top_eV": {"+1": 2.89, "0": 3.54, "-1": 4.4}, "formation_energy_with_fermi_level_in_mid_gap_eV": 3.44, "growth_for_these_energies": {"favours_the_defect": "most", "chemical_potentials_from_elements_at_0_K_eV": {"N": -1.03}, "in_equilibrium_with": ["N₂ gas at 1000 K and 1 bar"]}, "opposite_growth": {"chemical_potentials_from_elements_at_0_K_eV": {"N": -3.92}, "in_equilibrium_with": ["elemental Y"], "adds_to_formation_energy_eV": 2.89}, "unpaired_electrons": {"+1": 2, "0": 1, "-1": 0}, "capture_of_a_carrier": {"charge_before": 0, "captures": "hole", "zero_phonon_line_eV": 0.64, "relaxation_energy_eV": 0.32, "mean_phonon_energy_meV": 115, "huang_rhys_factor": null, "classical_barrier_to_nonradiative_capture_eV": 0.08, "emission_peak_if_radiative_eV": null, "emission_width_at_300_K_eV": null}}, "ground_state": {"method": "r²SCAN", "program": "our DFT code", "energy_above_hull_meV_per_atom": 0, "magnetic_order": "none"}, "notes_on_the_results": {"notes": ["Charges from +3 to −3 were calculated, in a supercell of 54 atoms whose images lie 10.4 Å apart. There, at one mean-value k-point, away from Γ, VASP relaxed 20 defect structures with PBEsol, and then, with r²SCAN, the best at each charge that the defect held. A relaxation stops, often at its first step in the second functional, once it is predicted to gain under 4 meV more in the first or 8 meV in the second, and that gain is counted. One that runs out of steps may have up to 50 meV left. The size correction (after Kumagai and Oba) uses a static permittivity of 79.", "Aligned by the mean electrostatic potential, HSE06's valence-band top lies 0.49 eV below r²SCAN's, and its conduction-band bottom 0.02 eV above r²SCAN's, whose gap is 0.59 eV with the supercell's settings. Unless it is said below, a deep level stays put while those edges move, so its depth changes by that edge's shift.", "It isn't clear whether one of its orbitals shifts with a band edge from r²SCAN to HSE06, which leaves its level (+3/+1) unsettled.", "At a charge of −1, it has 1 N at 1.33 Å. At a charge of 0, with one unpaired electron and 47% of the atoms' spin on two N, it has 1 N at 1.30 Å. At a charge of +1, with two unpaired electrons and 54% of the atoms' spin on two N, it has 1 N at 1.24 Å. At a charge of +3, it has 1 N at 1.19 Å.", "From its element at 0 K, whatever else that would form, it costs 1.03 eV less.", "At a charge of 0 the defect can capture a hole from the valence-band top, which frees 0.64 eV. The atoms then move, by 7.9 amu^½ Å in mass-weighted distance, and give 0.32 eV to phonons, so the emission peaks at 0.32 eV. Of that relaxation, 0.16 eV is the correction for the cell's size, mostly for the ions' polarisation beyond it. The motion and its forces are only those within the cell. By the forces that set off that motion, the phonons' mean energy is 115 meV, and so the Huang–Rhys factor is 2.8. That makes the band 0.45 eV wide at half its height in the cold, and 0.46 eV at 300 K. The two states' parabolas cross 0.08 eV up, which is the classical barrier to capture without light. Any error in HSE06's gap passes into these energies. Stiff modes rule the phonons' mean energy, and far softer ones the atoms' motion, so that Huang–Rhys factor can't be trusted. By these energies so much of what the capture frees goes to phonons that it would hardly give light, so its peak and width are only for information. In our tests in GaN, this method's emission peaks were 0.15 to 0.9 eV too low.", "The search stops at a charge of +3, though the defect has more electrons to lose. So a level may be missing, and the formation energy too high where the Fermi level is low.", "At a charge of +3, but for the move of the valence-band top to HSE06's, holes are bound hardly more deeply than in the perfect crystal, if at all, and may lie on the host. So that charge isn't counted. A separate search, for the crystal's doping limits, found this defect lower, with a formation energy at the valence-band top of 2.53 eV at a charge of +2. So which charges are stable isn't settled, nor is any level or energy that this undercuts. Whether a charge more positive than +1 is stable isn't known, since that turns on an energy that this method can't give.", "These numbers aren't settled, and are only for information. The charges that came out stable are +3, +1, 0 and −1. With the Fermi level at the valence-band top, the formation energy came out at 2.54 eV at a charge of +3 and 2.74 eV at +2. Counted from the valence-band top, the runs put the level (+3/+1) at 0.18 eV.", "With the Fermi level at the valence-band top, the formation energy is 10.69 eV at a charge of −3. By these runs that charge is never stable, and in a larger cell the defect may not keep it.", "The charge 0 is stable by only 0.11 eV, which is within this method's error, so it may not be stable at all. Each charge's spin was chosen in PBEsol, at a k-point that splits degenerate levels, so a higher one may be the true one. Only the nearest neighbours are listed, so longer bonds may be left out.", "The remaining notes are on the crystal's structure and ground state.", "At its size, the gap in r²SCAN is typically 20 to 40% too narrow, by our tests, and can be under half the real one."]}, "run_times": {"this_property": ["Our DFT code, r²SCAN single point (2 atoms, 7×7×7 k-mesh): 4 s on 4 vCPUs (AMD EPYC).", "Our DFT code, HSE06 single point (2 atoms, 8×8×8 k-mesh): 4 s on 16 vCPUs (AMD EPYC).", "Our DFT code, r²SCAN single point with band energies (2 atoms, 9×9×9 k-mesh, bands at 4 k-points): 7 s on 4 vCPUs (Intel Xeon).", "Our DFT code, r²SCAN DFPT Γ-point phonons, permittivity and Born charges with their ground state (2 atoms, 9×9×9 k-mesh, 15×15×15 k-mesh for the density and further k-points of its own for the field's response): 22 s on 4 vCPUs (Intel Xeon).", "pydefect, finite-size charge corrections, 25 runs: 2 to 3 s each on 4 vCPUs, summing to 52 s.", "Its runs, timed or not, include those on the perfect crystal, and any on an element, but not those behind its hull of competing phases."]}}